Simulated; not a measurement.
{"reaction": "[Cu(NCS)(H₂O)₅]⁺ + e⁻ ⇌ [Cu(NCS)(H₂O)₃] + 2 H₂O", "what": "Reduction of Cu(II) with 1 × thiocyanate, at a net charge of +1, to Cu(I), with no proton", "ligand": {"name": "thiocyanate", "as_a_neutral_molecule": "HNCS", "SMILES_without_its_movable_protons,_and_with_its_donors_numbered": "[S-:1]C#[N:2]"}, "about": "An equilibrium in water at 25 °C and infinite dilution, of the sort that decides what wet etches, cleans and polishes dissolve and keep in solution. A complex here has one central atom, and is given in its lowest form found, with whatever number of bound waters that has. Ions and ligands are crossed to fill series, so many of these species would really precipitate, polymerise or react further, or form too slowly to be seen, and none of that is considered.", "series": ["Reduction of M(II) with 1 × thiocyanate, at a net charge of +1, to M(I), with no proton", "Reduction of Cu(II) with 1 × L, at a net charge of +1, to Cu(I), with no proton", "Reduction of Cu(II) with n × thiocyanate, at a net charge of +2 − n, to Cu(I), with no proton", "Reduction of Cu(II) with 1 × thiocyanate, at a net charge of q, to Cu(I), with no proton"], "method": {"solvent": "There are two models of the water, both inside a continuum. The fuller one gives each solute 12 explicit outer waters, beyond any that are bound to its centre. The other has no outer waters. The continuum has no hydrogen bonds, and hydrates small or highly charged ions too weakly, so without outer waters a reaction that neutralises charge is often too favourable by many powers of ten.", "structures": "The learned potential OrbMol-v2, with a cheap continuum and corrections from DFT, searched the number of bound waters, the donors, the protons' places, the shape and the conformation. The lowest forms were then relaxed in B3LYP-D4 by PySCF, in C-PCM water with SMD's radii, with def2-SVP on H to F, def2-TZVP on heavier atoms (less the main groups' f functions), and diffuse functions on N, chalcogens and halogens. They were ranked by their free energy in ωB97M-V, the main method, less 8 kJ/mol for each bound water, which is our estimate of its gain from outer waters. The lowest was given outer waters, as were any close second and any likely form with one or two more bound waters, which may last only among outer ones. The lowest of those was then taken, by that method and the potential's vibrations, or by DFT's own where those were in doubt. It's used in every method. The model with no outer waters uses the form from which that cluster was begun, which needn't be its own lowest. Except under its clusters, a species is described below as it is with no outer waters.", "outer_waters": "The learned potential searched about 250 arrangements of the outer waters on that form, and B3LYP-D4 relaxed the whole of the likeliest cluster in which the solute keeps its protons and ligands. Its vibrations are from one-sided differences of DFT's forces, less the potential's estimate of their anharmonic error. A solute X has the chemical potential of X(H₂O)₁₂, less that of (H₂O)₁₂ at a twelfth of the liquid's concentration. One minimum so stands for the liquid's many arrangements. Bound waters may come off as it relaxes, which leaves more than 12 outer ones, and those further ones are subtracted at water's own chemical potential. The solute's conformation isn't searched again among the waters, so it may keep an inner hydrogen bond that they would really open. A free ligand, or an ion with only water's ligands, usually has the mean of two or three independent searches. Any CCSD(T) value with outer waters is ωB97M-V's, plus what CCSD(T) changes in the reaction without them, in which each proton is for this counted as H₃O⁺ less H₂O. There is none if a species has another form among the waters.", "free_energies": "All methods share the terms for nuclear motion: a rigid rotor with B3LYP-D4's unscaled harmonic vibrations, from differences of its forces, with Grimme's free-rotor entropy for modes under about 100 cm⁻¹. Small imaginary wavenumbers, which waters' nearly free turns often give, count as real. The terms include the spin's multiplicity and the symmetry number, which for a complex and its clusters is that of its donors on the nearest ideal polyhedron, halved if it's chiral and its ligand isn't. A linear complex has the whole molecule's, if that is larger. Other forms, conformers and orbital degeneracy aren't counted. Solutes are at 1 mol/L, and water is the pure liquid.", "energies": "Final energies are single points by PySCF, in the def2-TZVPD basis with density fitting, in SMD's continuum of water at 25 °C, with SMD18's radii for Br and I and at least 2 Å for each metal. Elements past Kr have def2's scalar-relativistic core potentials, and there is no other relativity, no spin–orbit coupling and no counterpoise correction. The second continuum is C-PCM, with 1.2 times the van der Waals radii (1.32 Å for H, and at least 2.4 Å for metals) and no surface tensions. The values in a vacuum are on the same structures. There most ions with two or more negative charges don't bind their last electrons, which only the basis holds in. Open shells are unrestricted. Several fillings of the centre's open shell were tried where its levels lie close.", "water": "With outer waters, a water molecule's chemical potential is the step from (H₂O)₁₂ to (H₂O)₁₃, by the means of about 16 searches of each. Without them, it's that of one molecule in the continuum, at 55.34 mol/L.", "protons": "With outer waters, the proton's chemical potential is calculated, as the step from (H₂O)₁₂ to H⁺(H₂O)₁₂. Without them it isn't calculated: its hydration free energy is −1112.5 kJ/mol, which Tissandier and colleagues derived from measurements (as given by Kelly, Cramer and Truhlar, J. Phys. Chem. B 111, 408).", "electrons": "The electron is at the standard hydrogen electrode, with H₂ gas at 1 bar calculated in the same method.", "properties": "Charges, spins and Wiberg's bond orders are of ωB97M-V's orbitals in SMD, in intrinsic atomic orbitals that are built on the free atoms' Hartree–Fock orbitals. The frontier levels are that calculation's too, where the lowest empty one is often a diffuse state, and the dipole is about the centre of mass.", "tests": "Of 464 species that were searched again with twice the starts, 13 came out over 14 kJ/mol lower with outer waters, which is 2.5 powers of ten in a constant, and 13 as much higher. The largest fall was 25 kJ/mol. Of 925 searches of outer waters on ions that had several, 1 ended over 25 kJ/mol above their middle one, or the lower of two. Such a stray is left out, but wouldn't be noticed in a complex with a ligand, which nearly always has only one. In 189 reactions with no outer waters, ωB97M-V/def2-QZVPPD was 2.9 kJ/mol from the main method on average (4.2% of their free energies' mean size). In 189 reactions with no outer waters, ωB97M-V by Psi4 was 0.9 kJ/mol from the main method on average (1.3% of their free energies' mean size).", "runs": "The runs below include those on rival forms, whose warnings needn't apply to the forms that are used."}, "results": [{"model": "with 12 outer waters", "equation": "[Cu(NCS)(H₂O)₅]⁺ + e⁻ ⇌ [Cu(NCS)(H₂O)₃] + 2 H₂O", "known_error": "Against 76 potentials that were measured, or follow from measured constants, ωB97M-V's values with 12 outer waters were 0.20 V off on average (34% of their mean size), with a mean error of +0.12. The other methods' average misses were: PBE0-D3(BJ) 0.19, r²SCAN-D4 0.31, CCSD(T) 0.08 (on 12). Between like-charged cases that differ only in the ion or the ligand, the 104 changes were off by 35% of their measured mean size, and 96% of the 83 of 0.2 V or more had the right sign. Within one oxidation state, the 46 changes were off by 14% of their measured mean size, and 100% of the 35 of 0.2 V or more had the right sign. The check of ωB97M-V, whose marks were 0.3 V, 50% and 85%, was passed. For the 4 with this case's charges, the mean error was +0.19. For the 12 with this ion, the mean error was −0.09, with a standard deviation of 0.09. Too few have this ligand to give an error for those.", "scatter": "Independent searches of one solute's outer waters scatter by about 6 kJ/mol, which here is a standard deviation of about 0.08 in the value.", "standard potential against the hydrogen electrode, in V": {"ωB97M-V": 0.31, "PBE0-D3(BJ)": 0.49, "r²SCAN-D4": 0.33}, "agreement": "The 3 methods agree in sign, and span 0.18, or 58% of ωB97M-V's value. They share the structures and the model of the water, whose errors aren't in that spread."}, {"model": "with no outer waters", "equation": "[Cu(NCS)(H₂O)₅]⁺ + e⁻ ⇌ [Cu(NCS)(H₂O)₃] + 2 H₂O", "known_error": "Against 76 potentials that were measured, or follow from measured constants, ωB97M-V's values with no outer waters were 0.47 V off on average (83% of their mean size), with a mean error of +0.43. The other methods' average misses were: PBE0-D3(BJ) 0.36, r²SCAN-D4 0.27, LC-ωPBE-D3(BJ) 0.44, CCSD(T) 0.29 (on 12). Between like-charged cases that differ only in the ion or the ligand, the 104 changes were off by 29% of their measured mean size, and 99% of the 83 of 0.2 V or more had the right sign. Within one oxidation state, the 46 changes were off by 18% of their measured mean size, and 100% of the 35 of 0.2 V or more had the right sign. The check of ωB97M-V, whose marks were 0.3 V, 50% and 85%, was missed. For the 4 with this case's charges, the mean error was +0.48. For the 12 with this ion, the mean error was +0.38, with a standard deviation of 0.18. Too few have this ligand to give an error for those.", "standard potential against the hydrogen electrode, in V": {"ωB97M-V": 0.75, "PBE0-D3(BJ)": 0.6, "r²SCAN-D4": 0.49, "LC-ωPBE-D3(BJ)": 0.83}, "agreement": "The 4 methods agree in sign, and span 0.34, or 45% of ωB97M-V's value. They share the structures and the model of the water, whose errors aren't in that spread.", "in_another_continuum": {"ωB97M-V in C-PCM": 0.87}}], "free_energy's_parts_kJ_per_mol, with H₂ as the reductant": {"ωB97M-V energy in a vacuum": 958.0, "ωB97M-V SMD solvation": 164.7, "the protons' cited hydration": -1112.5, "B3LYP-D4 nuclear motion, with spin and symmetry": -82.8, "total with no outer waters": -72.7, "ωB97M-V change to the model with outer waters": 43.1, "total with 12 outer waters": -29.6}, "species": [{"species": "[Cu(NCS)(H₂O)₅]⁺", "spin": "doublet", "spins_tried": ["doublet"], "ωB97M-V_⟨S²⟩": 0.752, "coordination_number": 6, "shape": "octahedral", "opposite_each_other": ["H₂O and H₂O", "H₂O and H₂O", "H₂O and N of NCS"], "bonds_to_the_centre": [{"donor": "N of NCS", "B3LYP-D4_lengths_Å": [1.919], "ωB97M-V_bond_orders": [0.29]}, {"donor": "H₂O", "B3LYP-D4_lengths_Å": [2.013, 2.08, 2.082, 2.346, 2.349], "ωB97M-V_bond_orders": [0.17, 0.15, 0.15, 0.07, 0.07]}], "ωB97M-V_charges_e": {"Cu": 1.46, "NCS": -0.82, "H₂O, on average": 0.07}, "ωB97M-V_spin_on_the_centre": 0.8, "most_positive_proton": {"on": "O", "ωB97M-V_charge_e": 0.441, "B3LYP-D4_bond_length_Å": 0.972}, "ωB97M-V_levels_eV": {"highest filled": -8.784, "lowest empty": -0.921}, "ωB97M-V_dipole_D": 15.71, "ωB97M-V_SMD_solvation_energy_kJ_per_mol": -365.5, "B3LYP-D4_zero_point_energy_kJ_per_mol": 345.3, "symmetry_number": 4, "searched": {"relaxations by the learned potential": 176, "constitutions ranked by DFT": 20, "forms that DFT began to relax": 9}, "other_forms": [{"form": "[Cu(NCS)(H₂O)₄]⁺", "spin": "doublet", "shape": "square pyramidal", "donors": {"N of NCS": 1, "H₂O": 4}, "free_energy_above_it_with_no_outer_waters_kJ_per_mol": {"ωB97M-V": 4.3, "PBE0-D3(BJ)": 1.1, "r²SCAN-D4": 3.7, "LC-ωPBE-D3(BJ)": -1.2}}], "B3LYP-D4_harmonic_wavenumbers_cm⁻¹": "28i 25 28 72 77 80 92 96 104 106 111 133 136 149 157 174 190 203 219 300 313 323 340 387 396 401 471 472 473 487 528 610 627 675 864 1568 1573 1576 1578 1578 2165 3731 3737 3741 3762 3764 3805 3812 3817 3838 3842", "B3LYP-D4_atoms_Å": "Cu 0.000 0.000 0.000; S -0.438 -0.403 4.683; C -0.296 -0.270 3.074; N -0.193 -0.173 1.901; O 2.056 0.283 0.168; O -0.433 2.305 -0.071; O 0.250 0.201 -1.987; O -2.018 -0.396 -0.313; O 0.425 -2.267 -0.447; H 2.318 0.667 1.021; H 2.412 0.883 -0.509; H 0.384 2.824 -0.146; H -0.829 2.596 0.765; H -0.378 0.817 -2.400; H 0.138 -0.645 -2.453; H -2.553 -0.208 0.477; H -2.409 0.142 -1.022; H 1.228 -2.569 0.005; H -0.281 -2.831 -0.094", "its_clusters_with_outer_waters": [{"hydrogen_bonds_given_to_the_outer_waters": 10, "hydrogen_bonds_taken_from_them": 7, "ωB97M-V_charge_on_them_e": 0.35, "B3LYP-D4_bonds_to_the_centre_Å": {"N of NCS": [1.941], "H₂O": [2.025, 2.04, 2.055, 2.441, 2.483]}, "ωB97M-V_chemical_potential_less_that_with_no_outer_waters_kJ_per_mol": -18.0}], "the_first_cluster's_B3LYP-D4_atoms_Å": "Cu 0.000 0.000 0.000; S -0.831 -1.660 4.363; C -0.466 -1.078 2.881; N -0.223 -0.648 1.816; O 2.002 0.307 0.349; O -0.247 2.416 0.519; O 0.210 0.713 -1.884; O -1.995 -0.283 -0.318; O 0.460 -2.253 -0.817; H 2.126 0.605 1.299; H 2.303 1.069 -0.203; H 0.549 2.792 0.105; H -0.129 2.531 1.493; H -0.666 1.052 -2.208; H 0.482 -0.014 -2.514; H -2.528 0.149 0.416; H -2.270 0.197 -1.140; H 1.239 -2.529 -0.286; H -0.331 -2.750 -0.499; O -3.807 1.447 -4.668; H -4.725 1.166 -4.526; H -3.883 2.321 -5.083; O 2.849 -2.357 0.564; H 2.763 -1.386 0.447; H 3.606 -2.614 0.016; O 0.984 -1.405 -3.301; H 0.782 -1.916 -2.476; H 0.346 -1.715 -3.962; O -2.319 1.447 -2.365; H -2.874 1.479 -3.181; H -2.586 2.194 -1.783; O 2.295 1.087 2.875; H 3.039 1.697 2.993; H 1.489 1.617 3.085; O -2.545 -3.887 2.509; H -3.490 -3.820 2.719; H -2.111 -3.278 3.140; O -2.717 3.157 -0.241; H -1.770 3.032 0.031; H -2.888 4.109 -0.201; O -3.465 1.047 1.444; H -3.077 1.158 2.340; H -3.335 1.907 0.988; O -2.329 1.304 4.003; H -2.877 1.706 4.696; H -2.075 0.425 4.350; O -2.048 -3.103 -0.124; H -2.208 -2.137 -0.168; H -2.223 -3.353 0.812; O 2.153 2.536 -1.221; H 2.820 2.885 -1.831; H 1.508 2.038 -1.769; O -0.011 2.552 3.234; H 0.058 3.418 3.664; H -0.839 2.139 3.586"}, {"species": "[Cu(NCS)(H₂O)₃]", "spin": "singlet", "coordination_number": 4, "shape": "distorted tetrahedral", "bonds_to_the_centre": [{"donor": "N of NCS", "B3LYP-D4_lengths_Å": [1.878], "ωB97M-V_bond_orders": [0.3]}, {"donor": "H₂O", "B3LYP-D4_lengths_Å": [2.206, 2.211, 2.232], "ωB97M-V_bond_orders": [0.08, 0.08, 0.08]}], "ωB97M-V_charges_e": {"Cu": 0.73, "NCS": -0.88, "H₂O, on average": 0.05}, "most_positive_proton": {"on": "O", "ωB97M-V_charge_e": 0.426, "B3LYP-D4_bond_length_Å": 0.97}, "ωB97M-V_levels_eV": {"highest filled": -8.099, "lowest empty": 0.549}, "ωB97M-V_dipole_D": 17.19, "ωB97M-V_SMD_solvation_energy_kJ_per_mol": -139.2, "B3LYP-D4_zero_point_energy_kJ_per_mol": 211.8, "symmetry_number": 3, "searched": {"relaxations by the learned potential": 176, "constitutions ranked by DFT": 15, "forms that DFT began to relax": 9}, "other_forms": [{"form": "[Cu(NCS)(H₂O)₂]", "spin": "singlet", "shape": "T-shaped", "donors": {"N of NCS": 1, "H₂O": 2}, "free_energy_above_it_with_no_outer_waters_kJ_per_mol": {"ωB97M-V": -10.2, "PBE0-D3(BJ)": -11.5, "r²SCAN-D4": -7.1, "LC-ωPBE-D3(BJ)": -13.2}}, {"form": "[Cu(NCS)(H₂O)]", "spin": "singlet", "shape": "linear", "donors": {"N of NCS": 1, "H₂O": 1}, "free_energy_above_it_with_no_outer_waters_kJ_per_mol": {"ωB97M-V": -12.6, "PBE0-D3(BJ)": -15.1, "r²SCAN-D4": -5.0, "LC-ωPBE-D3(BJ)": -17.7}}], "B3LYP-D4_harmonic_wavenumbers_cm⁻¹": "32i 20 22 59 77 82 84 97 103 103 193 201 240 303 329 339 360 418 430 450 480 481 831 1577 1579 1582 2147 3759 3762 3764 3835 3838 3839", "B3LYP-D4_atoms_Å": "Cu 0.000 0.000 0.000; S 0.368 2.561 3.915; C 0.238 1.673 2.551; N 0.144 1.030 1.564; O -0.910 -2.036 -0.092; O 1.663 -0.751 -1.249; O -1.045 0.573 -1.857; H -1.633 -2.062 -0.739; H -1.325 -2.291 0.747; H 2.539 -0.490 -0.922; H 1.681 -1.722 -1.246; H -0.916 -0.081 -2.563; H -2.007 0.625 -1.744", "forms_compared_with_outer_waters": {"about": "Each is from its own search, and as DFT left it. Their free energies are by ωB97M-V and the learned potential's vibrations, and are unsure by about 10 kJ/mol. ", "forms": [{"form": "[Cu(NCS)(H₂O)₃]", "spin": "singlet", "shape": "tetrahedral", "donors": {"N of NCS": 1, "H₂O": 3}, "free_energy_kJ_per_mol": 0}, {"form": "[Cu(NCS)(H₂O)₂]", "spin": "singlet", "shape": "T-shaped", "donors": {"N of NCS": 1, "H₂O": 2}, "free_energy_kJ_per_mol": 7}]}, "its_clusters_with_outer_waters": [{"hydrogen_bonds_given_to_the_outer_waters": 6, "hydrogen_bonds_taken_from_them": 5, "ωB97M-V_charge_on_them_e": 0.16, "B3LYP-D4_bonds_to_the_centre_Å": {"N of NCS": [1.897], "H₂O": [2.149, 2.154, 2.32]}, "ωB97M-V_chemical_potential_less_that_with_no_outer_waters_kJ_per_mol": 0.0}], "the_first_cluster's_B3LYP-D4_atoms_Å": "Cu 0.000 0.000 0.000; S 1.335 2.049 4.027; C 0.889 1.369 2.610; N 0.541 0.878 1.593; O -1.312 -1.701 0.015; O 1.160 -0.567 -1.724; O -1.176 1.469 -1.357; H -1.823 -1.799 -0.835; H -1.988 -1.551 0.720; H 1.848 0.135 -1.846; H 1.636 -1.428 -1.592; H -1.221 1.026 -2.231; H -2.100 1.672 -1.082; O -3.065 -1.074 2.016; H -4.000 -1.235 1.816; H -2.949 -0.090 1.978; O -2.435 1.579 2.034; H -2.345 1.706 3.014; H -1.517 1.468 1.724; O 0.388 -3.762 0.498; H -0.058 -4.596 0.285; H -0.289 -3.056 0.337; O 2.328 -2.960 -1.234; H 2.335 -3.540 -2.011; H 1.644 -3.345 -0.628; O -1.952 1.614 4.723; H -2.043 0.633 4.807; H -0.988 1.771 4.688; O -4.799 -0.382 -1.269; H -4.463 0.485 -0.939; H -5.518 -0.158 -1.879; O -2.253 -1.141 4.678; H -2.606 -1.232 3.763; H -2.949 -1.491 5.255; O -2.707 -1.861 -2.282; H -2.136 -1.292 -2.844; H -3.471 -1.297 -2.014; O 2.823 1.568 -1.914; H 3.038 1.848 -2.817; H 2.167 2.233 -1.585; O -0.834 -0.232 -3.514; H -0.560 -0.084 -4.430; H -0.011 -0.442 -3.001; O -3.686 1.960 -0.335; H -3.386 1.948 0.605; H -4.107 2.822 -0.475; O 0.870 3.229 -0.917; H 0.991 3.179 0.044; H 0.087 2.651 -1.091"}], "run_times": ["a search by a learned potential (OrbMol-v2, with a cheap continuum), with single points and forces by B3LYP-D4 in C-PCM water in PySCF, 2 runs (13 to 19 atoms): 193 to 450 s each on 8 vCPUs (AMD EPYC, Intel Xeon).", "relaxation of the likeliest forms by B3LYP-D4 in C-PCM water, in PySCF, 2 runs (13 to 19 atoms): 330 to 1,439 s each on 8 vCPUs (AMD EPYC, Intel Xeon).", "a search by a learned potential (OrbMol-v2, with a cheap continuum), with single points by B3LYP-D4 in C-PCM water in PySCF (3 atoms): 18 s on 8 vCPUs (AMD EPYC).", "relaxation of the likeliest forms by B3LYP-D4 in C-PCM water, in PySCF (3 atoms): 17 s on 4 vCPUs (AMD EPYC).", "vibrations by B3LYP-D4 in C-PCM water, in PySCF, 4 runs (2 to 10 atoms): 5 to 187 s each on 4 vCPUs (AMD EPYC).", "def2-TZVPD single points in PySCF, in four functionals in SMD water, and in ωB97M-V also in C-PCM and a vacuum, 9 runs (2 to 19 atoms): 5 to 679 s each on 4 vCPUs (AMD EPYC).", "vibrations by B3LYP-D4 in C-PCM water, in PySCF, 3 runs (13 to 19 atoms): 167 to 407 s each on 16 vCPUs (AMD EPYC, Intel Xeon).", "a search of outer waters by a learned potential (OrbMol-v2, with a cheap continuum), 3 runs (46 to 55 atoms): 603 to 784 s each on 32 vCPUs (AMD EPYC, Intel Xeon).", "relaxation with outer waters by B3LYP-D4 in C-PCM water, in PySCF, 3 runs (46 to 55 atoms): 682 to 1,853 s each on 16 vCPUs (AMD EPYC, Intel Xeon).", "vibrations with outer waters by B3LYP-D4 in C-PCM water, in PySCF, 6 runs (49 to 55 atoms): 1,486 to 2,214 s each on 32 vCPUs (AMD EPYC, Intel Xeon).", "def2-TZVPD single points in PySCF, in three functionals in SMD water (55 atoms): 1,322 s on 32 vCPUs (AMD EPYC).", "def2-TZVPD single points in PySCF, in three functionals in SMD water, 2 runs (46 to 49 atoms): 947 to 1,056 s each on 16 vCPUs (Intel Xeon).", "relaxation by B3LYP-D4 in C-PCM water, in PySCF (2 atoms): 17 s on 4 vCPUs (AMD EPYC)."]}